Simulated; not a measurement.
{"guest": "N", "face": "Mo(110)", "about": "N on the face and between the atoms under it. That bears on whether it gathers at the face of a growing film of Mo, or is buried in it. The face was cut from the crystal with a = 3.15 Å.", "coverage": "1 N atom in the cell, or 1.8 on each nm²", "method": "Plane-wave PAW DFT in VASP 6.6.1, with its usual datasets at 450 eV. rev-vdW-DF2 made the structures, from the proposals of the learned potential PET-MAD. RPBE, BEEF-vdW and r²SCAN+rVV10 are single points on those, with all lengths scaled to each one's own lattice. The face is an ideal one, in a small cell with no other defect, and energies are electronic unless they say otherwise. The slab is Mo48, 11.1 Å thick with its lowest 16 atoms held, in a cell of 0.56 nm² by 24.6 Å. Its k-mesh is 3×3 for structures and 5×5 for energies, which are extrapolated from a Gaussian smearing of 0.2 eV, and have a dipole correction. The slab's runs have no spin, and each state was tested for a magnet from one start in rev-vdW-DF2. Against rev-vdW-DF2's, lengths are +0.9% in RPBE, +0.6% in BEEF-vdW, +0.0% in r²SCAN+rVV10. A depth is measured from the surface that a ball of radius 4 Å traces as it rolls over the film's nuclei. An atom is on the face where that is negative, shallow down to 2.15 Å, and deep from there to 4.3 Å.", "search": "PET-MAD relaxed 58 starts of the atom, on the face and under it, and found 7 minima that leave the other atoms on their sites. DFT relaxed the lowest few of each zone. A zone's state is the lowest that ended there. Any structure in which whole planes of the film had slid was set aside, even if lower, since these values are for the unfaulted film. PET-MAD then tried 5 bands between near minima, and 48 pushes of the atom. A top is the highest saddle that DFT converged on the lowest route that was found between two states, and was followed down on both sides. A route may begin at any site on the face whose depth is less than −0.8 Å, since moves along the face are taken to be easier. A lower state or route may exist, and a hop this near the face needn't have the bulk's barrier. Last, as a test, each buried state with a film atom over 0.6 Å off its clean site was shaken at random, by about 0.08 Å an atom, and relaxed again. One such shake can miss an unstable state.", "known_errors": ["Our check against measurements, mostly quoted ones, had only lone atoms in pure metals, with no halogen and only two on a lattice site. It added the interstitials' zero-point energies. For the deepest H's energy against the enthalpy of solution in the bulk, in 14 cases (H), rev-vdW-DF2 was off by a mean 0.11 eV (24% of their mean size), and by 21% in the changes between them, which met our mark. The first figure is 42% in RPBE, 52% in BEEF-vdW and 23% in r²SCAN+rVV10. For the face's state against the deepest, beside the enthalpy of segregation, in 15 cases (C, S, Si and H), rev-vdW-DF2 was off by a mean 0.29 eV (23% of their mean size), and by 56% in the changes between them, which missed our mark. The first figure is 25% in RPBE, 25% in BEEF-vdW and 30% in r²SCAN+rVV10. Those on a lattice site were off by 0.70 eV (50%) and 0.75 eV (79%), against measurements that we had marked beforehand as weak.", "For the barriers against measured ones, most of which are of diffusion in the bulk and were set beside the inner hop's, in 15 cases (C, H, N and O), rev-vdW-DF2 was off by a mean 0.24 eV (18% of their mean size), and by 34% in the changes between them, which missed our mark. The first figure is 17% in RPBE, 19% in BEEF-vdW and 19% in r²SCAN+rVV10.", "In random samples, the differences between a case's states and tops moved by a mean 0.01 eV (1% of their mean size) and at most 0.10 eV, in 174 cases, with two more k-points each way in rev-vdW-DF2. Lone atoms' formation energies then moved by a mean 0.01 eV (1% of their mean size) and at most 0.14 eV, in 171 cases. The Bader charges' grid wasn't tested.", "Our DFT code, a second code with its own datasets, differed on the energies between states and tops by a mean 0.02 eV (1% of their mean size) and at most 0.14 eV, in 122 cases, and in r²SCAN+rVV10 by a mean 0.02 eV (1% of their mean size) and at most 0.15 eV, in 122 cases. It didn't repeat the formation energies.", "On lattice sites, a larger slab moved those differences in rev-vdW-DF2 by a mean 0.11 eV (13% of their mean size) and at most 0.53 eV, in 18 cases, and the formation energies by a mean 0.09 eV (5% of their mean size) and at most 0.59 eV, in 20 cases.", "Between the atoms, a larger slab moved those differences in rev-vdW-DF2 by a mean 0.08 eV (4% of their mean size) and at most 0.37 eV, in 9 cases, and the formation energies by a mean 0.05 eV (4% of their mean size) and at most 0.20 eV, in 9 cases.", "With three times the starts, on the same potential, 1 of 119 states and 1 of 15 tops were new or over 0.05 eV lower."], "states": {"on the face": {"formation_energy_eV": {"from": "NH3 less 3/2 H2, in the gas", "rev-vdW-DF2": -1.0, "RPBE": -0.62, "BEEF-vdW": -0.85, "r²SCAN+rVV10": -0.98, "range": "0.38 eV, 44% of their mean size", "signs": "agree"}, "in_rev-vdW-DF2": {"depth_Å": -1.43, "height_over_the_clean_face's_outermost_atoms_Å": 1.15, "nearest_neighbours_Å": {"Mo": [1.96, 1.96, 2.06]}, "bader_charge_e": -1.18, "largest_move_of_a_film_atom_Å": 0.11, "strain_energy_of_the_film_without_its_guests_on_the_structures_mesh_eV": 0.17, "wavenumbers_cm-1": "281 448 557", "it_and_its_neighbours_Å": "N 0.00 0.00 1.15; Mo 0.92 -1.36 0.07; Mo -1.59 0.41 0.07; Mo 1.01 1.42 0.06"}}, "shallow": {"formation_energy_eV": {"from": "NH3 less 3/2 H2, in the gas", "rev-vdW-DF2": 0.66, "RPBE": 1.25, "BEEF-vdW": 0.98, "r²SCAN+rVV10": 0.79, "range": "0.59 eV, 64% of their mean size", "signs": "agree"}, "energy_over_that_on_the_face_eV": {"rev-vdW-DF2": 1.66, "RPBE": 1.87, "BEEF-vdW": 1.83, "r²SCAN+rVV10": 1.77, "range": "0.21 eV, 12% of their mean size", "signs": "agree"}, "in_rev-vdW-DF2": {"depth_Å": 0.58, "height_over_the_clean_face's_outermost_atoms_Å": -0.79, "nearest_neighbours_Å": {"Mo": [1.94, 2.03, 2.12, 2.12, 2.23, 2.23]}, "bader_charge_e": -1.41, "largest_move_of_a_film_atom_Å": 0.7, "strain_energy_of_the_film_without_its_guests_on_the_structures_mesh_eV": 1.35, "wavenumbers_cm-1": "360 394 705", "it_and_its_neighbours_Å": "N 0.00 0.00 -0.79; Mo 0.83 1.17 0.53; Mo -0.79 -1.12 -2.28; Mo -1.98 -0.05 -0.04; Mo 0.61 -1.89 -0.04; Mo -0.69 1.71 -2.05; Mo 1.84 -0.08 -2.05"}}, "deep": {"formation_energy_eV": {"from": "NH3 less 3/2 H2, in the gas", "rev-vdW-DF2": 1.08, "RPBE": 1.64, "BEEF-vdW": 1.39, "r²SCAN+rVV10": 1.28, "range": "0.56 eV, 42% of their mean size", "signs": "agree"}, "energy_over_that_on_the_face_eV": {"rev-vdW-DF2": 2.08, "RPBE": 2.27, "BEEF-vdW": 2.24, "r²SCAN+rVV10": 2.25, "range": "0.19 eV, 9% of their mean size", "signs": "agree"}, "in_rev-vdW-DF2": {"depth_Å": 2.99, "height_over_the_clean_face's_outermost_atoms_Å": -3.2, "nearest_neighbours_Å": {"Mo": [1.96, 1.96, 2.15, 2.15, 2.18, 2.18]}, "bader_charge_e": -1.45, "largest_move_of_a_film_atom_Å": 0.51, "strain_energy_of_the_film_without_its_guests_on_the_structures_mesh_eV": 1.51, "wavenumbers_cm-1": "404 418 794", "it_and_its_neighbours_Å": "N 0.00 0.00 -3.20; Mo 0.82 1.16 -4.56; Mo -0.77 -1.09 -1.76; Mo 0.66 -1.73 -4.30; Mo -1.85 0.04 -4.30; Mo 1.87 0.00 -2.09; Mo -0.62 1.77 -2.09"}}}, "barriers": {"rates": "By transition-state theory for one atom, at kT/h over the highest in free energy of the top and the two states, with no tunnelling or count of equivalent paths. Only that atom vibrates, harmonically and as in rev-vdW-DF2, with modes under 50 cm⁻¹ raised to that. At a top it has the two modes across its own motion.", "°C": [200, 300, 400], "from the face to the shallow state": {"route": "PET-MAD's route has 1 saddle.", "inward": {"barrier_eV": {"rev-vdW-DF2": 1.97, "RPBE": 2.1, "BEEF-vdW": 2.08, "r²SCAN+rVV10": 2.14, "range": "0.17 eV, 8% of their mean size"}, "rev-vdW-DF2_zero_point_change_to_the_top_eV": -0.01, "rev-vdW-DF2_prefactor_at_300_°C_per_s": "5.3e+12", "log10_rate_constant_per_s": {"rev-vdW-DF2": [-8.2, -4.5, -1.9], "RPBE": [-9.6, -5.7, -2.9], "BEEF-vdW": [-9.4, -5.5, -2.8], "r²SCAN+rVV10": [-10.0, -6.0, -3.2], "range": [1.8, 1.5, 1.3]}}, "outward": {"barrier_eV": {"rev-vdW-DF2": 0.31, "RPBE": 0.23, "BEEF-vdW": 0.25, "r²SCAN+rVV10": 0.37, "range": "0.14 eV, 48% of their mean size"}, "rev-vdW-DF2_zero_point_change_to_the_top_eV": -0.02, "rev-vdW-DF2_prefactor_at_300_°C_per_s": "6.3e+12", "log10_rate_constant_per_s": {"rev-vdW-DF2": [9.7, 10.2, 10.6], "RPBE": [10.5, 10.9, 11.2], "BEEF-vdW": [10.3, 10.8, 11.1], "r²SCAN+rVV10": [9.0, 9.7, 10.2], "range": [1.5, 1.2, 1.0]}}, "top_in_rev-vdW-DF2": {"depth_Å": -0.06, "height_over_the_clean_face's_outermost_atoms_Å": -0.28, "nearest_neighbours_Å": {"Mo": [1.95, 1.95, 1.96, 2.1]}, "bader_charge_e": -1.33, "largest_move_of_a_film_atom_Å": 0.52, "strain_energy_of_the_film_without_its_guests_on_the_structures_mesh_eV": 1.24, "wavenumbers_cm-1": "561 592", "it_and_its_neighbours_Å": "N 0.00 0.00 -0.28; Mo 0.93 -1.69 0.05; Mo -1.90 0.31 0.05; Mo 1.08 1.53 0.30; Mo -0.50 -0.70 -2.20"}, "minima_on_its_two_sides_in_rev-vdW-DF2": {"outer": {"is": "on the face", "depth_Å": -1.43, "eV_against_the_top_on_the_structures_mesh": -1.98}, "inner": {"is": "shallow", "depth_Å": 0.57, "eV_against_the_top_on_the_structures_mesh": -0.33}}}, "from the shallow state to the deep state": {"route": "PET-MAD's route has 2 saddles, of which DFT tried the highest 2.", "inward": {"barrier_eV": {"rev-vdW-DF2": 1.54, "RPBE": 1.46, "BEEF-vdW": 1.47, "r²SCAN+rVV10": 1.72, "range": "0.26 eV, 17% of their mean size"}, "rev-vdW-DF2_zero_point_change_to_the_top_eV": -0.01, "rev-vdW-DF2_prefactor_at_300_°C_per_s": "5.8e+12", "log10_rate_constant_per_s": {"rev-vdW-DF2": [-3.6, -0.7, 1.3], "RPBE": [-2.7, 0.0, 1.9], "BEEF-vdW": [-2.8, -0.1, 1.8], "r²SCAN+rVV10": [-5.4, -2.2, 0.0], "range": [2.7, 2.2, 1.9]}}, "outward": {"barrier_eV": {"rev-vdW-DF2": 1.12, "RPBE": 1.06, "BEEF-vdW": 1.07, "r²SCAN+rVV10": 1.23, "range": "0.17 eV, 15% of their mean size"}, "rev-vdW-DF2_zero_point_change_to_the_top_eV": -0.02, "rev-vdW-DF2_prefactor_at_300_°C_per_s": "6.7e+12", "log10_rate_constant_per_s": {"rev-vdW-DF2": [1.1, 3.1, 4.6], "RPBE": [1.7, 3.6, 5.0], "BEEF-vdW": [1.6, 3.6, 5.0], "r²SCAN+rVV10": [-0.1, 2.2, 3.8], "range": [1.8, 1.4, 1.2]}}, "top_in_rev-vdW-DF2": {"depth_Å": 2.51, "height_over_the_clean_face's_outermost_atoms_Å": -2.63, "nearest_neighbours_Å": {"Mo": [1.95, 1.95, 1.95, 1.98]}, "bader_charge_e": -1.34, "largest_move_of_a_film_atom_Å": 0.24, "strain_energy_of_the_film_without_its_guests_on_the_structures_mesh_eV": 1.24, "wavenumbers_cm-1": "594 695", "it_and_its_neighbours_Å": "N 0.00 0.00 -2.63; Mo 1.19 -1.42 -2.04; Mo -1.74 0.65 -2.04; Mo -0.32 -0.46 -4.49; Mo 1.08 1.53 -1.97"}, "minima_on_its_two_sides_in_rev-vdW-DF2": {"outer": {"is": "shallow", "depth_Å": 1.97, "eV_against_the_top_on_the_structures_mesh": -0.73}, "inner": {"is": "deep", "depth_Å": 2.99, "eV_against_the_top_on_the_structures_mesh": -1.16}}}}, "run_times": ["rev-vdW-DF2 single points on a crystal at several volumes in VASP (1 atoms): 353 s on 16 vCPUs (AMD EPYC).", "RPBE single points on a crystal at several volumes in VASP (1 atoms): 25 s on 16 vCPUs (AMD EPYC).", "BEEF-vdW single points on a crystal at several volumes in VASP (1 atoms): 420 s on 16 vCPUs (AMD EPYC).", "r²SCAN+rVV10 single points on a crystal at several volumes in VASP (1 atoms): 94 s on 16 vCPUs (AMD EPYC).", "a search with the learned potential PET-MAD, 6 runs (48 to 49 atoms): 13 to 385 s each on 16 vCPUs (AMD EPYC, Intel Xeon).", "rev-vdW-DF2 relaxation of a slab in VASP, with the learned potential PET-MAD choosing the steps, 11 runs (48 to 49 atoms): 560 to 1,938 s each on 16 vCPUs (AMD EPYC).", "rev-vdW-DF2 single point on a slab in VASP, with Bader's charges by critic2, 8 runs (48 to 49 atoms): 811 to 1,202 s each on 16 vCPUs (AMD EPYC).", "RPBE, BEEF-vdW and r²SCAN+rVV10 single points on a slab in VASP, 6 runs (48 to 49 atoms): 3,432 to 5,653 s each on 16 vCPUs (AMD EPYC).", "rev-vdW-DF2 test for spin in VASP (48 atoms): 1,898 s on 16 vCPUs (AMD EPYC).", "rev-vdW-DF2 test for spin, force constants of a guest, and single point without it in VASP, 6 runs (49 atoms): 2,114 to 5,360 s each on 16 vCPUs (AMD EPYC).", "rev-vdW-DF2 search for a saddle in VASP, with the learned potential PET-MAD choosing the steps, 3 runs (49 atoms): 1,650 to 2,935 s each on 16 vCPUs (AMD EPYC, Intel Xeon).", "rev-vdW-DF2 relaxations from a saddle's two sides in VASP, with the learned potential PET-MAD choosing the steps, 2 runs (49 atoms): 2,341 to 3,900 s each on 16 vCPUs (AMD EPYC).", "rev-vdW-DF2 relaxation of a molecule, and its single points in four functionals, in VASP, 2 runs (2 to 4 atoms): 132 to 197 s each on 16 vCPUs (AMD EPYC, Intel Xeon)."]}